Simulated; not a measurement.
{"formula": "Sr2ScNbO6", "space_group": "C2/m", "property": "Seebeck coefficient against doping and temperature", "of": {"carriers": "holes"}, "method": {"name": "Boltzmann equation at a constant relaxation time, on HSE06's bands with spin–orbit coupling, as our own script fitted them to its levels and r²SCAN's", "program": "The DFT code and BoltzTraP2 26.3.1", "known_error": "In our only tests with gaps over 1 eV in r²SCAN, on three oxides and TiCoSb, whose gaps reach 2.2 eV, it fell short of all 14 measured coefficients, typically by a third."}, "notes": ["BoltzTraP2 interpolated the bands from 481 k-points that symmetry leaves distinct, and misses further points near the edges by about 1 meV.", "Each mass is that of one parabolic band with as many holes and the same conductivity or Seebeck coefficient.", "The values without an axis are for grains of all orientations side by side. In so low a symmetry the axes are the conductivity's principal ones, which are found anew at each doping and temperature.", "While one sign of carrier conducts, the coefficient depends on how the relaxation time changes with energy, and not on its length. The second set of values has scattering in proportion to the density of states, which in doped crystals missed measurements by more, nearly always falling short, and sometimes had the wrong sign.", "Doping only moves the Fermi level in the static crystal's bands, which is crude at 10²¹ per cm³. Phonon drag and polarons are left out, and whether the crystal can be so doped or so heated isn't calculated.", "The remaining notes are on the crystal's structure and ground state.", "In a wide-gap oxide of Ti, V, Nb, Ta, Mo or W, the gap in r²SCAN is typically 0 to 15% below the measured edge of absorption, by our tests."], "caution": "Some of these results are doubtful; see the notes after them.", "values": {"net_doping_per_cm3": [1e+18, 1e+19, 1e+20, 1e+21], "seebeck_coefficient_microvolt_per_K": {"300 K": [697, 499, 306, 145], "600 K": [801, 603, 406, 216], "900 K": [849, 651, 453, 258]}, "seebeck_coefficient_with_scattering_by_density_of_states_microvolt_per_K": {"300 K": [616, 418, 224, 77], "600 K": [725, 527, 331, 152], "900 K": [788, 590, 392, 203]}, "seebeck_coefficient_by_axis_microvolt_per_K": {"best conducting": {"300 K": [683, 485, 292, 138], "600 K": [790, 592, 394, 204], "900 K": [834, 636, 438, 242]}, "second": {"300 K": [691, 493, 300, 131], "600 K": [785, 587, 390, 202], "900 K": [836, 638, 440, 246]}, "third": {"300 K": [813, 615, 415, 207], "600 K": [869, 671, 472, 269], "900 K": [898, 700, 501, 301]}}, "conductivity_over_relaxation_time_1e18_per_ohm_m_s": {"300 K": [0.014, 0.14, 1.4, 13], "600 K": [0.012, 0.12, 1.2, 11], "900 K": [0.01, 0.1, 1.0, 9.6]}, "conductivity_over_relaxation_time_by_axis_1e18_per_ohm_m_s": {"best conducting": {"300 K": [0.019, 0.19, 1.9, 17], "600 K": [0.015, 0.15, 1.5, 14], "900 K": [0.012, 0.12, 1.2, 11]}, "second": {"300 K": [0.019, 0.19, 1.8, 16], "600 K": [0.014, 0.14, 1.4, 13], "900 K": [0.012, 0.12, 1.1, 11]}, "third": {"300 K": [0.0032, 0.033, 0.35, 5.3], "600 K": [0.0058, 0.058, 0.59, 6.5], "900 K": [0.0065, 0.065, 0.65, 6.7]}}, "fermi_level_below_the_valence_band_top_eV": {"300 K": [-0.14, -0.08, -0.02, 0.06], "600 K": [-0.35, -0.23, -0.11, 0.02], "900 K": [-0.58, -0.4, -0.22, -0.03]}, "conductivity_mass_in_electron_masses": {"300 K": [2.1, 2.1, 2.1, 2.2], "600 K": [2.4, 2.4, 2.4, 2.5], "900 K": [2.8, 2.8, 2.8, 2.9]}, "seebeck_mass_in_electron_masses": {"300 K": [4.8, 4.9, 5.0, 5.8], "600 K": [5.4, 5.4, 5.4, 5.5], "900 K": [5.2, 5.2, 5.2, 5.2]}, "highest_power_factor_over_relaxation_time_1e10_W_per_m_K2_s": {"300 K": 26, "600 K": 52, "900 K": 64}, "doping_at_that_power_factor_per_cm3": {"300 K": 1e+21, "600 K": 1e+21, "900 K": 1e+21}, "seebeck_coefficient_at_that_power_factor_microvolt_per_K": {"300 K": 145, "600 K": 216, "900 K": 258}, "gap_of_these_bands_eV": 4.5}, "structure": {"cell": {"a": 9.852, "b": 5.699, "c": 5.731, "beta": 125.46}, "sites": [["Sr", "4i", 0.2498, 0, 0.7438], ["Sc", "2a", 0, 0, 0], ["Nb", "2d", 0, 0.5, 0.5], ["O", "4i", 0.2569, 0, 0.1907], ["O", "8j", 0.0355, 0.2555, 0.2926]], "relaxed_in": "r²SCAN", "starting_structure": "a calculated one from the Open Quantum Materials Database"}, "ground_state": {"method": "r²SCAN", "program": "dft", "energy_above_hull_meV_per_atom": 0, "magnetic_order": "none"}, "notes_on_the_results": {"notes": ["The bands are r²SCAN's, corrected by a fit to HSE06's own levels at 58 k-points. Near the edges the fit misses a point that is left out of it by about 3 meV, on average.", "The bands have a gap of 4.50 eV, against a gap of 3.47 eV in r²SCAN with spin–orbit coupling.", "Within 0.3 eV of their top, the valence bands have maxima at the zone-boundary point k = (1, 0, 0) (one valley), at the zone-boundary point k = (0.5, 0.5, −0.5) (2 valleys, 0.05 eV lower), at a point near k = (0.06, 0, −0.18) (2 valleys, 0.18 eV lower), at a point near k = (0.33, 0, −0.11) (2 valleys, 0.19 eV lower) and further off at other points. Here k is in the reciprocal axes of the conventional cell. Valleys with a barrier of under 15 meV between them count as one.", "The highest power factor is sought among the dopings of 10¹⁷ to 10²¹ per cm³ that give the coefficient the carriers' own sign, and leave the Fermi level within 0.5 eV of the gap. At 300, 600 and 900 K it is still rising at one of those limits."]}, "run_times": {"this_property": ["r²SCAN+SOC single point with band energies, 7 runs (10 atoms, 4×4×4 k-mesh): from 7 s (bands at 8 k-points) to 24 s (bands at 143 k-points) on 16 vCPUs (AMD EPYC), summing to 1.8 min.", "Gaussian-process model of a hybrid's correction to the bands, 3 runs: 3 s each on 4 vCPUs (AMD EPYC), summing to 9 s.", "HSE06+SOC single point with band energies, 2 runs (10 atoms, 3×3×3 k-mesh, light settings): 42 s (bands at 20 k-points) and 62 s (bands at 28 k-points) on 16 vCPUs (AMD EPYC).", "BoltzTraP2, band interpolation and Boltzmann transport (10 atoms, 12 bands, 481 irreducible k-points): 8 s on 4 vCPUs (AMD EPYC).", "BoltzTraP2, band interpolation and search for valleys (10 atoms, 12 bands, 481 irreducible k-points): 5 s on 4 vCPUs (AMD EPYC).", "Together these used 57 vCPU-minutes."]}}